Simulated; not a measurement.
{"formula": "Pt4CuZn5", "space_group": "P4/mmm", "property": "electric field gradients and quadrupole couplings", "method": {"name": "r²SCAN", "program": "dft", "known_error": "These runs use's own PAW data, which differ from the ground state's."}, "notes": ["The gradients are for atoms at rest. Vzz is the tensor's principal value of largest size. A coupling is the size of eQVzz/h, for the isotope's tabulated quadrupole moment Q (Stone, IAEA, INDC(NDS)-0833, 2021). A site's number counts its element's sites in the structure's order.", "Spin–orbit coupling is left out, which can move the gradients at and beside Pt. In our tests it moved some heavy elements' by next to nothing, and Bi's in Bi₂Se₃ by over half."], "caution": "Some of these results are doubtful; see the notes after them.", "values": {"sites": {"Pt1": {"Vzz_1e21_V_per_m2": 14.8, "asymmetry": 0.0, "Vzz_axis": "along c"}, "Pt2": {"Vzz_1e21_V_per_m2": 18.3, "asymmetry": 0.0, "Vzz_axis": "along c"}, "Cu": {"Vzz_1e21_V_per_m2": 1.08, "asymmetry": 0.0, "isotope": "63Cu", "quadrupole_coupling_size_MHz": 5.72, "highest_NQR_line_MHz": 2.86}, "Zn1": {"Vzz_1e21_V_per_m2": -2.29, "asymmetry": 0.0, "isotope": "67Zn", "quadrupole_coupling_size_MHz": 6.77, "highest_NQR_line_MHz": 2.03}, "Zn2": {"Vzz_1e21_V_per_m2": -1.41, "asymmetry": 0.0, "isotope": "67Zn", "quadrupole_coupling_size_MHz": 4.15, "highest_NQR_line_MHz": 1.24}, "Zn3": {"Vzz_1e21_V_per_m2": -2.04, "asymmetry": 0.0, "isotope": "67Zn", "quadrupole_coupling_size_MHz": 6.01, "highest_NQR_line_MHz": 1.8}}}, "structure": {"cell": {"a": 2.862, "c": 16.896}, "sites": [["Pt", "2g", 0, 0, 0.1925], ["Pt", "2g", 0, 0, 0.3975], ["Cu", "1a", 0, 0, 0], ["Zn", "1d", 0.5, 0.5, 0.5], ["Zn", "2h", 0.5, 0.5, 0.0922], ["Zn", "2h", 0.5, 0.5, 0.2956]], "relaxed_in": "r²SCAN", "starting_structure": "a calculated one from the Alexandria database"}, "ground_state": {"method": "r²SCAN", "program": "dft", "energy_above_hull_meV_per_atom": 26, "magnetic_order": "none"}, "notes_on_the_results": {"notes": ["By Löwdin's projections in the DFT code, Pt1's d orbitals hold 9.31 electrons, and dxy + dx²−y² − (dxz + dyz)/2 − dz² is −0.06, with z along the axis of Vzz; Pt2's d orbitals hold 9.32 electrons, and dxy + dx²−y² − (dxz + dyz)/2 − dz² is −0.06, with z along the axis of Vzz. These counts move charge from anions to cations, so they compare only between sites with like neighbours, and to about 0.03 electron. A positive imbalance makes Vzz more positive, but uneven p orbitals, which aren't counted, often outweigh it.", "The gradient at Pt1 and Pt2 is what is left of large parts that cancel.", "At Cu, Zn1, Zn2 and Zn3, a coarser mesh of k-points may change the gradient by up to a quarter, or by 0.04 × 10²¹ V/m² where it is small.", "We haven't compared a gradient at Pt1 and Pt2 with measurement, so the known error doesn't cover it."]}, "run_times": {"this_property": ["r²SCAN single point with electric field gradients (10 atoms, 2,904 k-points): 42 s on 4 vCPUs (Intel Xeon).", "r²SCAN single point with electric field gradients on a coarser k-mesh as a check (10 atoms, 1,452 k-points): 19 s on 4 vCPUs (Intel Xeon).", "r²SCAN single point (10 atoms, 576 k-points): 28 s on 4 vCPUs (AMD EPYC).", "Together these used 5.9 vCPU-minutes."]}}